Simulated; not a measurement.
{"formula": "C15H30O4", "space_group": "P1", "property": "band gap", "method": {"name": "HSE06, without phonons or spin–orbit coupling, but for the values that name the coupling", "program": "dft", "known_error": "In our tests on crystals of molecules or rare-gas atoms, HSE06's gap was 2 to 4.6 eV narrower than our G₀W₀'s and 3.8 narrower than one measured band gap, though 0.3 above one edge of absorption."}, "notes": ["Coordinates of k are in the reciprocal axes of the conventional cell."], "structure": {"cell": {"a": 6.833, "b": 7.325, "c": 7.676, "alpha": 91.21, "beta": 109.72, "gamma": 99.46}, "sites": [["C", "1a", 0, 0, 0], ["C", "1a", 0.002, 0.3511, 0.1892], ["C", "1a", 0.0481, 0.1133, 0.4305], ["C", "1a", 0.1143, 0.1878, 0.9681], ["C", "1a", 0.1605, 0.884, 0.1069], ["C", "1a", 0.1905, 0.3291, 0.1352], ["C", "1a", 0.4189, 0.491, 0.7491], ["C", "1a", 0.4754, 0.8442, 0.7339], ["C", "1a", 0.5356, 0.6604, 0.6921], ["C", "1a", 0.6565, 0.9902, 0.7214], ["C", "1a", 0.6909, 0.1816, 0.2569], ["C", "1a", 0.7743, 0.6935, 0.8018], ["C", "1a", 0.8571, 0.9039, 0.8071], ["C", "1a", 0.8938, 0.5719, 0.7286], ["C", "1a", 0.9054, 0.1668, 0.2457], ["H", "1a", -0.0082, -0.0313, 0.4474], ["H", "1a", 0.0069, 0.2456, 0.8517], ["H", "1a", 0.0529, 0.577, 0.8277], ["H", "1a", 0.0423, 0.2001, 0.545], ["H", "1a", 0.0839, 0.7547, 0.1419], ["H", "1a", 0.2131, 0.128, 0.4409], ["H", "1a", 0.245, 0.1618, 0.9248], ["H", "1a", 0.2544, 0.8506, 0.0243], ["H", "1a", 0.2599, 0.4632, 0.1013], ["H", "1a", 0.2692, 0.9594, 0.2364], ["H", "1a", 0.2499, 0.4708, 0.6717], ["H", "1a", 0.3137, 0.2876, 0.2525], ["H", "1a", 0.3191, 0.8585, 0.639], ["H", "1a", 0.3496, 0.5988, 0.4323], ["H", "1a", 0.446, 0.5073, 0.8977], ["H", "1a", 0.4753, 0.3662, 0.7204], ["H", "1a", 0.4737, 0.8503, 0.8759], ["H", "1a", 0.5875, 0.2158, 0.1235], ["H", "1a", 0.6329, 1.0127, 0.5761], ["H", "1a", 0.6174, 0.0495, 0.2905], ["H", "1a", 0.6486, 0.6771, 0.3352], ["H", "1a", 0.6672, 0.1233, 0.7936], ["H", "1a", 0.7062, 0.2892, 0.3636], ["H", "1a", 0.7493, 0.7925, 0.2039], ["H", "1a", 0.7854, 0.6589, 0.9424], ["H", "1a", 0.8126, 0.4271, 0.7013], ["H", "1a", 0.9087, 0.6179, 0.5987], ["H", "1a", 0.8795, 0.3891, 0.0674], ["H", "1a", 0.9561, 0.9237, 0.7204], ["H", "1a", 0.9421, 0.5601, 0.3157], ["O", "1a", 0.0611, 0.4937, 0.336], ["O", "1a", 0.5021, 0.6363, 0.496], ["O", "1a", 0.7227, 0.6699, 0.2468], ["O", "1a", 0.8562, 0.0206, 0.0989]], "relaxed_in": "r²SCAN+rVV10", "starting_structure": "a measured one from the Crystallography Open Database"}, "values": {"band_gap_eV": 6.89, "gap_type": "indirect", "valence_top_at": "zone-boundary point k = (0, 0.5, 0)", "conduction_bottom_at": "Γ", "least_direct_gap_eV": 7.01, "least_direct_gap_at": "Γ", "band_gap_with_spin_orbit_eV": 6.89}, "ground_state": {"method": "r²SCAN+rVV10", "program": "dft", "energy_above_hull_meV_per_atom": 86, "band_gap_eV": 5.69, "magnetic_order": "none"}, "notes_on_the_results": {"notes": ["Spin–orbit coupling doesn't change the gap in r²SCAN on this structure, and so is taken not to change HSE06's.", "The remaining notes are on the crystal's structure and ground state.", "Its volume ends 8% smaller than in the measured structure from which it began. The calculation leaves out thermal and zero-point expansion."]}, "run_times": {"this_property": ["HSE06 single point with band energies (49 atoms, 18 k-points, bands at 6 k-points): 22 s on 16 vCPUs (AMD EPYC).", "r²SCAN single point, 2 runs (49 atoms): 11 s (36 k-points) and 17 s (120 k-points) on 16 vCPUs (AMD EPYC).", "r²SCAN single point with band energies, 2 runs (49 atoms, 36 k-points): 16 s (bands at 37 k-points) and 28 s (bands at 117 k-points) on 16 vCPUs (AMD EPYC).", "r²SCAN+SOC single point with band energies (49 atoms, 36 k-points, with a search for the band edges over many further k-points): 69 s on 16 vCPUs (AMD EPYC).", "Together these used 43 vCPU-minutes.", "Of these, the runs added for a study of the band edges with spin–orbit coupling (methods run: r²SCAN, r²SCAN+SOC) used 38 vCPU-minutes.", "A calculation may also rest on runs that weren't added for it."]}}